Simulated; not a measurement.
{"material": "amorphous Ge₄₀Se₃₉S₂₁", "family": "selector and phase-change alloys", "design": {"base": "Ge", "second": "Se", "second_percent": 39, "third": "S", "third_percent": 21, "fourth": null, "fourth_percent": 0}, "nominal_atomic_percent": {"Ge": 40.0, "S": 21.0, "Se": 39.0}, "method": "One cell of this glass, which learned potentials quenched from the melt and DFT then relaxed. One cell's values scatter about the glass's. The melts were cooled under a load, which was chosen to bring six trial glasses near their measured densities. So fast a quench leaves more disorder than a real glass has, and the composition may really crystallise or unmix. VASP then calculated the cells in r²SCAN+rVV10 at one k-point, without spin. A learned potential proposes how the ions follow a strain or a field, and directions in which it slides are pinned. That can leave one cell's modulus a fifth too high. The moduli are Voigt's averages, an upper bound. Neighbours are counted within 0.4 Å of the sum of their covalent radii but not across four-membered rings, and their means are over the atoms. The mean bond length averages each kind of bond's median. The formation energy is from the elements' crystals and molecules, with no correction. The electrons' responses are plain r²SCAN's. The spectrum is of independent electrons on a finer mesh, with the empty bands raised by HSE06's shift. Tauc's line is fitted where α is 100,000 to 400,000 per cm. The index is at 1550 nm, from that spectrum alone. The index leaves out the defects' absorption, below the Tauc gap or under 0.25 eV in r²SCAN. A nearly gapless cell's index can be a fifth from the others'.", "check_against_measurements": {"summary": "Against measurements on chalcogenide films and glasses, this method's mean error, and its root-mean-square error in a change, were: density 3% low and 4% (32 cases, and 1 with no value); Young's modulus 14% low and 20% (32 cases); index 7% high and 11% (18 cases); dielectric constant κ 4% high and 24% (8 cases, and 2 with no value); Tauc gap 22% low and 29% (27 cases). Over amorphous materials of all sorts, they were 1% high and 2% for 50 bond lengths, and 1% high and 13% for 53 coordination numbers. Between like materials the Tauc gap did no better than predicting no change. There were too few cases to judge dielectric constant κ. No formation energy or thermal conductivity was compared.", "properties": {"density": {"bar": "met", "least_change_taken_as_resolved": "10%"}, "Young's modulus": {"bar": "missed, with an error in a change of 20%, against a bar of 13% and 44% for predicting no change", "least_change_taken_as_resolved": "22%"}, "refractive index": {"bar": "missed, with an error in a change of 11%, against a bar of 3.5% and 22% for predicting no change", "least_change_taken_as_resolved": "13%"}, "mean bond length": {"bar": "missed, with an error in a change of 2.7% among films, against a bar of 2% and 22% for predicting no change", "least_change_taken_as_resolved": "4%"}, "mean coordination number": {"bar": "missed, with an error in a change of 13% (15% among films), against a bar of 10% and 69% for predicting no change", "least_change_taken_as_resolved": "17%"}}, "failed": {"Tauc gap, between like materials": "an error in a change of 29%, against a bar of 9% and 24% for predicting no change"}}, "atoms_in_the_cell": {"Ge": 40, "S": 21, "Se": 39}, "density_g_per_cm3": 4.037, "youngs_modulus_gpa": 20.932, "mean_coordination": 2.74, "mean_bond_length_angstrom": 2.366, "formation_energy_ev_per_atom": -0.197, "bulk_modulus_gpa": 16.121, "shear_modulus_gpa": 8.154, "failures": [], "structure_from_the_learned_potential": {"cubic_cell_side_angstrom": 13.837, "positions_angstrom": {"Ge": [[6.583, 13.647, 10.015], [11.715, 3.181, 2.258], [8.424, 13.656, 5.699], [11.3, 6.255, 10.414], [5.866, 3.9, 4.893], [6.207, 3.247, 1.537], [0.176, 7.198, 12.82], [3.903, 0.834, 7.87], [8.008, 5.55, 10.586], [10.453, 6.282, 0.486], [2.603, 12.881, 3.69], [8.745, 12.229, 12.202], [11.19, 1.748, 5.171], [12.853, 0.46, 10.647], [2.8, 10.27, 12.987], [12.653, 10.212, 3.808], [1.077, 12.638, 12.181], [5.441, 12.988, 4.915], [6.323, 6.945, 2.67], [9.121, 11.26, 8.578], [4.468, 6.987, 10.685], [13.099, 4.624, 4.137], [7.045, 13.761, 0.85], [13.033, 13.136, 3.179], [10.485, 2.902, 12.845], [13.71, 3.765, 10.831], [1.522, 0.897, 8.763], [12.825, 3.982, 7.502], [7.694, 2.313, 5.668], [1.986, 9.954, 5.566], [3.852, 7.367, 0.172], [6.206, 2.09, 11.39], [5.614, 3.93, 8.408], [10.295, 9.039, 6.131], [2.756, 8.002, 8.143], [7.578, 10.188, 4.194], [4.689, 10.288, 2.38], [13.505, 7.506, 6.445], [0.355, 4.512, 0.833], [9.258, 8.906, 11.322]], "S": [[9.52, 10.295, 13.043], [0.883, 3.101, 8.663], [10.644, 9.339, 3.951], [5.429, 10.56, 4.698], [4.8, 9.413, 13.132], [13.118, 11.986, 5.1], [8.117, 7.163, 12.148], [9.869, 4.142, 1.306], [7.84, 3.737, 11.875], [1.054, 0.46, 2.892], [9.188, 0.053, 13.59], [4.232, 7.801, 2.64], [11.324, 5.162, 12.386], [2.357, 10.716, 3.16], [13.287, 5.811, 9.645], [4.523, 13.49, 2.817], [11.221, 0.731, 3.073], [11.355, 8.44, 10.754], [9.707, 5.378, 9.169], [13.259, 2.489, 5.443], [10.99, 10.659, 7.493]], "Se": [[4.446, 3.426, 3.099], [2.6, 12.451, 0.107], [11.486, 2.312, 10.267], [7.825, 1.792, 2.411], [11.232, 6.967, 6.72], [7.892, 9.471, 9.504], [12.877, 6.506, 1.264], [1.403, 1.055, 11.275], [4.234, 9.174, 9.524], [6.442, 12.124, 11.951], [9.686, 3.556, 5.07], [1.6, 8.691, 0.501], [0.301, 8.376, 4.237], [7.083, 5.954, 4.682], [13.485, 13.218, 8.627], [1.727, 5.185, 12.905], [7.693, 8.874, 2.173], [5.274, 1.807, 13.666], [2.712, 5.965, 9.283], [4.358, 3.232, 10.281], [7.517, 2.557, 8.092], [3.438, 7.933, 5.909], [7.353, 12.291, 7.312], [6.373, 6.169, 8.967], [12.567, 12.892, 12.548], [6.66, 5.51, 0.767], [7.973, 8.868, 6.138], [0.496, 8.975, 8.101], [1.7, 10.745, 10.923], [9.897, 12.829, 10.168], [12.948, 2.505, 0.22], [3.135, 12.782, 6.048], [12.662, 11.315, 1.701], [0.752, 5.428, 6.318], [1.361, 4.227, 2.915], [8.641, 12.288, 3.679], [10.559, 0.186, 6.759], [4.214, 4.246, 6.557], [4.293, 12.973, 9.522]]}}, "structure_relaxed_by_dft": {"cubic_cell_side_angstrom": 13.991, "positions_angstrom": {"Ge": [[6.858, 13.973, 9.878], [11.84, 3.249, 2.393], [8.788, 13.792, 5.684], [11.401, 6.302, 10.64], [5.908, 3.79, 5.073], [6.09, 3.017, 1.59], [0.225, 7.244, 12.995], [3.962, 0.827, 7.53], [8.085, 5.6, 10.732], [10.575, 6.291, 0.516], [2.795, 12.952, 3.975], [8.819, 12.306, 12.197], [11.323, 1.866, 5.393], [13.164, 0.604, 10.752], [2.91, 10.517, 13.077], [12.742, 10.463, 3.888], [1.188, 12.904, 12.306], [6.157, 12.782, 4.514], [6.146, 6.695, 2.586], [9.245, 11.336, 8.63], [4.619, 7.294, 10.791], [13.222, 4.779, 4.303], [7.08, 13.813, 0.7], [13.308, 13.394, 3.37], [10.607, 2.946, 13.049], [13.948, 3.875, 10.933], [1.667, 1.021, 8.789], [12.984, 4.087, 7.645], [7.784, 2.258, 5.892], [1.832, 10.101, 5.707], [3.846, 7.566, 0.115], [6.281, 2.138, 11.484], [5.605, 4.101, 8.601], [10.346, 9.176, 6.087], [2.698, 8.188, 8.306], [7.498, 9.865, 3.929], [4.563, 10.367, 2.447], [13.577, 7.681, 6.582], [0.352, 4.632, 0.968], [9.291, 8.952, 11.474]], "S": [[9.393, 10.361, 13.192], [0.955, 3.259, 8.756], [10.712, 9.604, 3.922], [5.442, 10.412, 4.696], [4.889, 9.636, 13.252], [13.202, 12.187, 5.255], [8.194, 7.183, 12.328], [9.978, 4.135, 1.344], [7.971, 3.775, 12.002], [1.259, 0.475, 3.213], [9.221, 13.968, 13.607], [4.12, 7.714, 2.578], [11.534, 5.172, 12.587], [2.314, 10.827, 3.356], [13.371, 5.902, 9.781], [4.623, 13.331, 2.764], [11.446, 0.79, 3.276], [11.447, 8.473, 11.097], [9.83, 5.46, 9.349], [13.406, 2.661, 5.562], [11.085, 10.774, 7.453]], "Se": [[4.446, 3.156, 3.312], [2.613, 12.642, 0.16], [11.757, 2.44, 10.441], [7.863, 1.658, 2.32], [11.302, 7.103, 6.708], [8.09, 9.449, 9.507], [13.017, 6.638, 1.311], [1.557, 1.158, 11.35], [4.26, 9.439, 9.542], [6.563, 12.237, 11.662], [9.757, 3.589, 5.073], [1.651, 8.901, 0.403], [0.168, 8.553, 4.342], [7.041, 5.846, 4.575], [13.753, 13.48, 8.75], [1.836, 5.287, 13.284], [7.659, 8.455, 2.027], [5.232, 1.703, 13.76], [2.742, 6.215, 9.564], [4.453, 3.529, 10.575], [7.51, 2.736, 8.293], [3.291, 8.087, 6.037], [7.54, 12.452, 7.4], [6.499, 6.317, 9.075], [12.828, 13.226, 12.663], [6.394, 5.243, 0.704], [8.041, 8.89, 6.069], [0.405, 9.119, 8.283], [1.89, 11.075, 10.982], [10.29, 12.623, 10.314], [13.125, 2.62, 0.321], [3.225, 12.708, 6.29], [12.916, 11.612, 1.821], [0.71, 5.613, 6.437], [1.321, 4.326, 3.058], [8.139, 11.945, 3.091], [10.715, 0.481, 7.139], [4.242, 4.397, 6.715], [4.469, 13.514, 9.514]]}}, "run_times": ["melt and quench on a learned NEP in LAMMPS, and an anneal on PET-MAD-S 1.6, 6 runs (100 atoms): 835 to 842 s each on 4 vCPUs (Intel Xeon).", "r²SCAN+rVV10 relaxation in VASP, 6 runs (100 atoms): 468 to 1,353 s each on 16 vCPUs (AMD EPYC, Intel Xeon).", "r²SCAN response to a field in VASP, 4 runs (100 atoms): 992 to 3,648 s each on 16 vCPUs (AMD EPYC, Intel Xeon).", "r²SCAN+rVV10 force constants in VASP, 4 runs (100 atoms): 473 to 790 s each on 16 vCPUs (AMD EPYC).", "r²SCAN+rVV10 elastic constants in VASP, 6 runs (100 atoms): 475 to 1,132 s each on 16 vCPUs (AMD EPYC, Intel Xeon).", "HSE06 levels in VASP, 4 runs (100 atoms): 127 to 198 s each on 16 vCPUs (AMD EPYC).", "r²SCAN optical spectrum in VASP, 4 runs (100 atoms): 549 to 804 s each on 16 vCPUs (AMD EPYC)."]}